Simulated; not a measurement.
{"formula": "Tl3USn2Se6", "space_group": "C2/m", "property": "refractive index and optical absorption", "method": {"name": "r²SCAN+rVV10 by independent particles, moved to HSE06's gap, without excitons, local fields, phonons or spin–orbit coupling", "program": "dft", "known_error": "We have no test on magnets, and in our tests on 54 other crystals with direct gaps over 1.2 eV, it missed the refractive index measured below the gap by 3% on average."}, "notes": ["In a magnet one shift for all transitions is crude, and those within an ion's own shell, which colour many such crystals, are missing. With Tl and uranium, spin–orbit coupling could lower the edge by anything from almost nothing to about 1.2 eV, and no value from this spectrum is corrected for that. If p, d or f levels of Tl and uranium form a band edge, spin–orbit coupling mixes them, which can brighten a weak or forbidden transition, though not one that parity forbids, and can shrink the spread between polarisations. r²SCAN+rVV10 misplaces the f levels of uranium, so the transitions from or to them are unreliable.", "Spin–orbit coupling, which is left out, splits a partly filled f shell, and may change the gap and this spectrum markedly.", "The onsets share the error of HSE06's gap. We have no test on such magnets, and in our tests on four magnetic dioxides of actinides HSE06 missed the measured gap by 0.3 eV on average.", "The remaining notes are on the crystal's structure and ground state.", "A partly filled 5f shell has several states in r²SCAN, and a calculation can end in one that is up to 0.1 eV per atom above the lowest, with another gap and another ranking of the magnetic orders.", "The ground state's moments on uranium are the spins alone, without the orbital moments that spin–orbit coupling brings. The real moments on uranium, and their order, may be quite different, or they may vanish.", "r²SCAN puts the filled 5f levels of uranium too high and the empty ones too low, so the real gap may be much wider than r²SCAN's.", "r²SCAN+rVV10 can choose the wrong magnetic order, or give one to a crystal that really has none."], "caution": "Some of these results are doubtful; see the notes after them.", "structure": {"cell": {"a": 7.428, "b": 12.747, "c": 7.806, "beta": 108.03}, "sites": [["Tl", "2a", 0, 0, 0], ["Tl", "4g", 0, 0.3281, 0], ["U", "2d", 0, 0.5, 0.5], ["Sn", "4h", 0, 0.1663, 0.5], ["Se", "4i", 0.2625, 0, 0.7151], ["Se", "8j", 0.2232, 0.3441, 0.7053]], "relaxed_in": "r²SCAN+rVV10", "starting_structure": "a calculated one from the Alexandria database"}, "values": {"refractive_index_at_long_wavelengths": 3.31, "electronic_permittivity": 11.0, "refractive_index_at_589_nm": 3.81, "refractive_index_at_589_nm_by_polarisation": {"at 31° from c": 3.64, "at 21° from b": 3.87, "at 25° from a": 3.92}, "birefringence_at_long_wavelengths": 0.16, "birefringence_at_589_nm": 0.284, "abbe_number": null, "onset_of_direct_absorption_at_1_per_μm_eV": 1.51, "onset_above_band_gap_eV": 0.15, "onset_of_direct_absorption_at_10_per_μm_eV": 2.16, "direct_absorption_at_589_nm_per_μm": 9.2, "efficiency_of_an_ideal_solar_cell_0.5_μm_thick_by_direct_absorption_percent": 28.3}, "ground_state": {"method": "r²SCAN+rVV10", "program": "dft", "energy_above_hull_meV_per_atom": 0, "magnetic_order": "antiferromagnetic"}, "notes_on_the_results": {"notes": ["Every transition is moved up by 0.51 eV, which makes the least direct gap 1.44 eV, as in HSE06. The band gap in HSE06 is 1.36 eV, and without phonons nothing is absorbed between the two.", "The transition across r²SCAN+rVV10's least direct gap is weak: its Kane energy 2|p|²/m is 0.03 eV, as a mean over polarisations. The first transition at that point whose mean Kane energy is 1 eV or more lies 1.53 eV higher.", "Some polarisation reaches 1 per μm at 1.49 eV, and at 1.58 eV all of them do, a spread of 0.09 eV. The first polarisation lies at 15° from a and the last nearly perpendicular to the ab plane, 74° apart.", "Up to 8 eV, the mean ε₂, smoothed by 0.1 eV, has a peak of 19 at 3.7 eV.", "Light of 589 nm lies above the direct gap, so the index there is the real part of a complex one, which we haven't tested and which can change fast with the wavelength. The mean index rises by 0.2776 from 656 to 486 nm, for an Abbe number of 10.1, which doesn't count, since the crystal absorbs at or near those wavelengths.", "Sunlight (AM1.5G) offers 34.2 mA/cm² above the band gap of 1.36 eV, of which a film 500 nm thick on a mirror, with no reflection at its front, absorbs 28.9 by direct transitions. With only the radiative loss of a perfect absorber with that gap, a film's efficiency would be 28.3%.", "The remaining notes are on the crystal's structure and ground state.", "The ground state's band edges weren't searched for again with spin–orbit coupling, so its gap with that may be too wide."]}, "run_times": {"this_property": ["HSE06 single point with band energies, 2 runs (24 atoms, 18 k-points, bands at 12 k-points, spin-polarised): 43 to 87 min each on 32 vCPUs (Intel Xeon).", "PBEsol+U single point, 2 runs (24 atoms, 4 k-points, spin-polarised): 31 s to 8.2 min each on 4 vCPUs (Intel Xeon).", "PBEsol+U search for the lowest filling of the orbitals (24 atoms, 4 k-points, spin-polarised, light settings): 12 min on 4 vCPUs (Intel Xeon).", "r²SCAN+rVV10 single point with independent-particle optics, 2 runs (24 atoms, 90 k-points, spin-polarised): 2.6 min (1 k-point for the optics, 62 empty bands) and 81 min (148 empty bands, k·p interpolation between the k-points) on 16 vCPUs (AMD EPYC).", "Together these used 93 vCPU-hours."]}}